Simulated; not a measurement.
{"formula": "InV2O5", "space_group": "Cmcm", "property": "magnetic ground state among collinear orders", "method": {"name": "r²SCAN+U (U = 1 eV on V)", "program": "dft", "known_error": "On oxides and halides with a U in our tests, it told rightly whether a magnet has a net moment or is an antiferromagnet in 158 of 184, missed measured ordered moments by 0.3 μB on average, and gave an order to 10 of 11 that really have none. Its competing phases and elements may have used one too. Put on one zero, their energies agreed within 0.13 meV per atom in nine of ten, but about one magnetic run in fifty ended in another state."}, "notes": ["The moments are spins alone, and a site's is that within a sphere whose radius is about 0.4 of its atom's shortest bond.", "A label such as O3 counts that element's sites, in the structure's order.", "The polarisation is averaged over about 0.1 eV.", "A U can give moments to a compound with one d electron that really has none, as it does the metal SrVO₃, and VO₂, whose ions really pair."], "caution": "Some of these results are doubtful; see the notes after them.", "structure": {"cell": {"a": 3.654, "b": 10.014, "c": 10.604}, "sites": [["In", "4c", 0, 0.1879, 0.25], ["V", "8f", 0, 0.132, 0.5573], ["O", "4c", 0, 0.7869, 0.25], ["O", "8f", 0, 0.0456, 0.1071], ["O", "8f", 0, 0.3161, 0.0589]], "relaxed_in": "r²SCAN+U (U = 1 eV on V)", "starting_structure": "a calculated one from the Alexandria database"}, "values": {"magnetic_order": "ferromagnetic", "kind_of_order_is_decided_in_this_method": false, "net_moment_μB_per_formula_unit": 3.0, "magnetisation_T": 0.36, "site_moments_μB": {"V": 1.17, "O3": -0.07}, "spin_polarisation_at_fermi_level_percent": 100, "whole_band_gap_of_the_insulating_spin_eV": 4.5, "list_of_orders": [{"order": "parallel spins", "energy_meV_per_magnetic_atom": 0}, {"order": "spins opposed in none of the V–V pairs at 2.91 Å, none at 3.23 Å, none at 3.65 Å and all at 4.09 Å", "energy_meV_per_magnetic_atom": 2.0}, {"order": "spins opposed in none of the V–V pairs at 2.91 Å, all at 3.23 Å, none at 3.65 Å and none at 4.09 Å", "energy_meV_per_magnetic_atom": 4.9}, {"order": "spins opposed in none of the V–V pairs at 2.91 Å, all at 3.23 Å, none at 3.65 Å and all at 4.09 Å", "energy_meV_per_magnetic_atom": 6.9}, {"order": "spins opposed in none of the V–V pairs at 2.91 Å, half at 3.23 Å, all at 3.65 Å and none at 4.09 Å", "energy_meV_per_magnetic_atom": 35}]}, "ground_state": {"method": "r²SCAN+U", "program": "dft", "energy_above_hull_meV_per_atom": 50}, "notes_on_the_results": {"notes": ["By their coarse meshes of k-points, the list's energies can be several meV off.", "The magnetic order is undecided, since the lowest states are too close to rank with confidence. The values are for one of them. The pairs that O bridges at over 140° are V–O–V at 3.65 Å (148°).", "This is the lowest state found from 15 collinear starts. The list's distances and energies, per V, are from rougher runs with fewer k-points, on the structure relaxed from parallel spins. The list leaves out further states, from +11.9 up.", "The electrons with a U may settle in several states, and this is the lowest that a search found in this cell.", "It is a half-metal, with its gap in the minority spin.", "The crystal comes out as a metal with its U, which suits insulators: a U favours moments, and an order of charges or orbitals that would open a gap can be missed."]}}